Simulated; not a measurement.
{"formula": "Ge4SeS3", "space_group": "P-1", "property": "a dopant's or impurity's charge states, levels and formation energy", "of": {"defect": "W on Ge's site", "site": ["Ge", "2i", 0.3783, 0.2491, 0.8775]}, "series": ["Guests on Ge's site in Ge4SeS3 (P-1)", "W on Ge's site in different crystals"], "results": {"r²SCAN+rVV10": {"method": {"name": "r²SCAN+rVV10 supercell at one k-point, searched from several starting structures in PBEsol, corrected for its size, and set against HSE06's band edges, with the energies of the states that are stable or nearly so from a larger supercell of 144 atoms at four k-points", "program": "VASP 6.6.1 for the supercells and the alignment of the band edges, and our DFT code for the host's permittivities, gap in HSE06 and competing phases, with our own scripts for the search, the relaxations and the size correction", "known_error": "As it's run here, against 33 measured levels of 4d and 5d metals on a site (21 in Si or Ge), this method was 0.18 eV off on average, or 14% of the gap (35% at worst), and mostly too high, where guessing mid-gap is 26% off. Any that it didn't find in the gap (5) count as at its edge. That passed our mark. The tests of the method as it's run here weren't blind: the calculation, and our rules for which values count, were refined after results on those cases had been seen, though nothing was fitted to them. Formation energies were checked only for 8 interstitial 3d metals in Si, and were 0.43 eV (16%) from measured ones on average, and mostly too low.", "formation_energies": "They are VASP's, all lowered by 0.04 eV, which is our DFT code's difference from it on single points at a charge of 0, each with its own elements. That is because VASP's PAW files here are lighter."}, "values": {"host_band_gap_in_HSE06_eV": 1.62, "stable_charges": [1, 0, -1, -2], "transition_levels": [{"charges": "+1/0", "above_valence_band_eV": 0.66, "below_conduction_band_eV": 0.96}, {"charges": "0/-1", "above_valence_band_eV": 0.93}, {"charges": "-1/-2", "above_valence_band_eV": 1.18, "below_conduction_band_eV": 0.44}], "formation_energy_with_fermi_level_at_valence_band_top_eV": {"+4": 3.48, "+3": 3.27, "+2": 2.91, "+1": 2.69, "0": 3.35, "-1": 4.28, "-2": 5.46}, "formation_energy_with_fermi_level_in_mid_gap_eV": 3.35, "growth_for_these_energies": {"favours_the_defect": "most", "chemical_potentials_from_elements_at_0_K_eV": {"W": -1.54, "Ge": 0.0}, "in_equilibrium_with": ["the phases into which the crystal would decompose, in its place", "solid GeS₂ from the Materials Project", "solid WS₂ from the Materials Project"]}, "unpaired_electrons": {"+1": 3, "0": 2, "-1": 1, "-2": 0}, "capture_of_a_carrier": {"check_of_the_relaxation_energy": {"method": "r²SCAN+rVV10 in VASP, on its own structures, corrected for each cell's size", "in_the_first_supercell_at_one_k_point_eV": 0.25, "in_144_atoms_with_four_k_points_eV": 0.24}, "charge_before": -1, "captures": "hole", "zero_phonon_line_eV": 0.93, "relaxation_energy_eV": 0.25, "mean_phonon_energy_meV": 26, "huang_rhys_factor": 9.8, "classical_barrier_to_nonradiative_capture_eV": 0.46, "emission_peak_if_radiative_eV": 0.68, "emission_width_at_300_K_eV": 0.28}}, "bader_charges": {"method": "Bader's partition of r²SCAN+rVV10's density in our DFT code, on VASP's structures and spins, in units of e. They are usually much smaller than formal charges.", "by_the_cell's_charge": {"+1": {"guest": 1.33, "atom_that_it_replaces": 0.86, "nearest_neighbours": [{"element": "Ge", "count": 2, "mean_charge": 0.77, "in_the_perfect_crystal": 0.83}, {"element": "S", "count": 4, "mean_charge": -0.87, "in_the_perfect_crystal": -0.86}]}, "0": {"guest": 1.17, "atom_that_it_replaces": 0.86, "nearest_neighbours": [{"element": "Ge", "count": 2, "mean_charge": 0.7, "in_the_perfect_crystal": 0.83}, {"element": "S", "count": 4, "mean_charge": -0.88, "in_the_perfect_crystal": -0.86}]}, "−1": {"guest": 1.04, "atom_that_it_replaces": 0.86, "nearest_neighbours": [{"element": "Ge", "count": 2, "in_the_perfect_crystal": 0.83}, {"element": "S", "count": 4, "mean_charge": -0.89, "in_the_perfect_crystal": -0.86}]}, "−2": {"guest": 0.94, "atom_that_it_replaces": 0.86, "nearest_neighbours": [{"element": "Ge", "count": 2, "mean_charge": 0.53, "in_the_perfect_crystal": 0.83}, {"element": "S", "count": 4, "mean_charge": -0.9, "in_the_perfect_crystal": -0.86}]}}}, "second_code": {"method": "Our DFT code repeated the stable states in r²SCAN+rVV10 as single points on VASP's structures and spins, with its own PAW files and its own energies of the elements. It then searched each for a lower electronic state, with the spin free and the atoms held. The structures, the band edges, any change in a larger supercell and any hydrogen-like estimate are taken from the first calculation, so those aren't checked.", "levels_above_valence_band": {"(+1/0)": {"VASP_eV": 0.66, "dft_eV": 0.68, "difference_as_percent_of_the_gap": 1.6}, "(0/−1)": {"VASP_eV": 0.93, "dft_eV": 0.96, "difference_as_percent_of_the_gap": 1.7}, "(−1/−2)": {"VASP_eV": 1.18, "dft_eV": 1.22, "difference_as_percent_of_the_gap": 2.1}}, "formation_energy_from_the_elements_in_mid_gap": {"VASP_eV": 1.84, "dft_eV": 1.81, "difference_as_percent": -2.0}, "search_by_charge": {"+1": "It found no state more than 0.05 eV lower.", "0": "It found no state more than 0.05 eV lower.", "−1": "It found no state more than 0.05 eV lower.", "−2": "It found no state more than 0.05 eV lower."}}, "g0w0": {"method": "Our DFT code ran G₀W₀ from r²SCAN, without spin–orbit coupling, on the host's own cell, with a k-mesh of 3×3×2, and on the defect's closed shells, with the supercell's 64 sites and one k-point. A closed shell's quasiparticle gives the level with the atoms held, and our own code corrects that for the cell's size, taking its charge as a point. VASP's energy of the relaxation that follows is added where an electron leaves, and subtracted where one arrives. A level that takes several electrons at once is the mean of its steps. These levels weren't converged in the cell's size or checked against measurements, and a d or f level can depend strongly on the functional from which G₀W₀ starts.", "host's_gap_eV": 1.77, "levels": {"(−1/−2)": {"r²SCAN+rVV10's_level_as_percent_of_HSE06's_gap": 73, "G₀W₀'s_level_above_its_valence_band_eV": 1.31, "as_percent_of_its_gap": 74, "steps": [{"from_charge": -2, "to_charge": -1, "G₀W₀'s_level_with_the_atoms_held_eV": 1.18, "r²SCAN+rVV10's_relaxation_energy_eV": 0.17, "change_in_a_larger_supercell_eV": -0.05}]}}}}, "HSE06": {"method": {"name": "HSE06 supercell at one k-point, with the atoms relaxed from where r²SCAN+rVV10 left them after a search in PBEsol, and corrected for its size, with r²SCAN+rVV10's changes of energy in a larger supercell of 144 atoms at four k-points", "program": "Our DFT code, after the semilocal runs in VASP 6.6.1, with our own scripts for the search, the relaxations and the size correction", "known_error": "As it's run here, against 33 measured levels of 4d and 5d metals on a site (21 in Si or Ge), this method was 0.12 eV off on average, or 10% of the gap (32% at worst), and mostly too high, where guessing mid-gap is 26% off. Any that it didn't find in the gap (6) count as at its edge. That passed our mark. The tests of the method as it's run here weren't blind: the calculation, and our rules for which values count, were refined after results on those cases had been seen, though nothing was fitted to them."}, "values": {"host_band_gap_eV": 1.64, "stable_charges": [1, 0, -1, -2], "transition_levels": [{"charges": "+1/0", "above_valence_band_eV": 0.79, "below_conduction_band_eV": 0.85}, {"charges": "0/-1", "above_valence_band_eV": 1.08, "below_conduction_band_eV": 0.55}, {"charges": "-1/-2", "above_valence_band_eV": 1.32, "below_conduction_band_eV": 0.32}], "capture_of_a_carrier": {"check_of_the_relaxation_energy": {"method": "r²SCAN+rVV10 in VASP, on its own structures, corrected for each cell's size", "in_the_first_supercell_at_one_k_point_eV": 0.28, "in_144_atoms_with_four_k_points_eV": 0.26}, "charge_before": 1, "captures": "electron", "zero_phonon_line_eV": 0.85, "relaxation_energy_eV": 0.26, "mean_phonon_energy_meV": 25, "huang_rhys_factor": 10.3, "classical_barrier_to_nonradiative_capture_eV": 0.33, "emission_peak_if_radiative_eV": 0.59, "emission_width_at_300_K_eV": 0.28}}}, "DD-RSH-CAM": {"method": {"name": "DD-RSH-CAM supercell at one k-point, with the atoms relaxed from where r²SCAN+rVV10 left them after a search in PBEsol, and corrected for its size, with r²SCAN+rVV10's changes of energy in a larger supercell of 144 atoms at four k-points", "program": "Our DFT code, after the semilocal runs in VASP 6.6.1, with our own scripts for the search, the relaxations and the size correction", "known_error": "As it's run here, against 31 measured levels of 4d and 5d metals on a site (21 in Si or Ge), this method was 0.17 eV off on average, or 13% of the gap (32% at worst), and mostly too high, where guessing mid-gap is 25% off. Any that it didn't find in the gap (6) count as at its edge. That passed our mark. It gave no value for 2 more. The tests of the method as it's run here weren't blind: the calculation, and our rules for which values count, were refined after results on those cases had been seen, though nothing was fitted to them."}, "values": {"host_band_gap_eV": 1.57, "stable_charges": [1, 0, -1, -2], "transition_levels": [{"charges": "+1/0", "above_valence_band_eV": 0.8, "below_conduction_band_eV": 0.77}, {"charges": "0/-1", "above_valence_band_eV": 1.09, "below_conduction_band_eV": 0.48}, {"charges": "-1/-2", "above_valence_band_eV": 1.31, "below_conduction_band_eV": 0.26}], "capture_of_a_carrier": {"check_of_the_relaxation_energy": {"method": "r²SCAN+rVV10 in VASP, on its own structures, corrected for each cell's size", "in_the_first_supercell_at_one_k_point_eV": 0.34, "in_144_atoms_with_four_k_points_eV": 0.3}, "charge_before": 0, "captures": "hole", "zero_phonon_line_eV": 0.8, "relaxation_energy_eV": 0.31, "mean_phonon_energy_meV": 25, "huang_rhys_factor": 12.3, "classical_barrier_to_nonradiative_capture_eV": 0.19, "emission_peak_if_radiative_eV": 0.49, "emission_width_at_300_K_eV": 0.31}}}}, "formation_energy_from_the_elements_in_mid_gap": {"about": "The guest comes from its element at 0 K, and any atom that it replaces returns to its own, so no compound limits their chemical potentials. The Fermi level is in the middle of HSE06's gap, and each method has its own lowest charge there. The elements have r²SCAN's structures and magnetic orders in each method, but for weak moments and moves worth under 0.05 eV, and any change that r²SCAN found in a larger supercell is added in each. Unless it's noted otherwise, the r²SCAN and rev-vdW-DF2 values are VASP's, shifted by our DFT code's difference from it on single points in r²SCAN. The HSE06 value comes from the same code and supercells as its levels, with no dispersion forces. The rev-vdW-DF2 value comes from single points in VASP on r²SCAN's structures and spins, at each charge within 0.5 eV of the lowest in r²SCAN. HSE06's and rev-vdW-DF2's formation energies haven't been checked against measurements. HSE06's value rests on elemental W, and a hybrid is poorly suited to a metal with partly filled d bands.", "r²SCAN+rVV10": {"program": "VASP, shifted towards our DFT code", "charge": 0, "energy_eV": 1.81}, "HSE06": {"program": "our DFT code", "charge": 0, "energy_eV": 1.71, "by_charge_with_fermi_level_at_valence_band_top_eV": {"+1": 0.91, "0": 1.71, "−1": 2.79, "−2": 4.11}}, "rev-vdW-DF2": {"program": "VASP, shifted towards our DFT code", "charge": 0, "energy_eV": 2.26}, "agreement": {"on_the_sign": "they agree", "spread_eV": 0.55, "spread_as_percent_of_the_mean_size": 29}}, "explaining_quantities": {"about": "These are for the first supercell, and the charges that came out stable, except those whose energy is only an estimate. Each functional relaxes from the last one's structure, and stops once it's predicted to gain under 8 meV more (16 in r²SCAN, after its first step), so distances may be a few hundredths of an Å off its own minimum, or still the last one's. One k-point can split bonds that should be equal, by as much as 6% for a soft centre in a narrow gap, and so a splitting of that size doesn't show a real distortion. A guest's move off its site may be false too. Orbitals are Kohn–Sham ones at the supercell's one k-point, which misses the band edges, and count from that functional's own valence-band top with no correction for the cell's charge, so they aren't transition levels. The nearest atoms needn't all be bonded.", "host_band_edges_on_r²SCAN+rVV10's_structure_with_the_mean_potentials_aligned": {"r²SCAN+rVV10": {"valence_band_top_eV": 0.0, "conduction_band_bottom_eV": 1.24}, "HSE06": {"valence_band_top_eV": -0.19, "conduction_band_bottom_eV": 1.43}}, "host_static_permittivity_in_r²SCAN_principal_values": [16.8, 17.2, 20.9], "r²SCAN+rVV10": {"moments_and_shares": "within VASP's atomic spheres", "nearest_atoms_of_the_replaced_atom_Å": {"S": [2.44, 2.44, 2.45]}, "by_charge": {"+1": {"nearest_atoms_Å": {"S": [2.42, 2.42, 2.49, 2.49], "Ge": [2.86, 2.86]}, "guest_off_its_site_Å": 0.81, "largest_move_of_a_host_atom_Å": 0.79, "the_cell's_moment_μB": 3, "moment_on_the_guest_μB": 2.18, "highest_filled_orbital": {"eV": -0.18, "percent_on_the_guest": 25}, "lowest_empty_orbital": {"eV": 0.84, "percent_on_the_guest": 51}}, "0": {"nearest_atoms_Å": {"S": [2.43, 2.43, 2.46, 2.51], "Ge": [2.69, 2.69]}, "guest_off_its_site_Å": 0.85, "largest_move_of_a_host_atom_Å": 0.81, "the_cell's_moment_μB": 2, "moment_on_the_guest_μB": 1.54, "highest_filled_orbital": {"eV": 0.27, "percent_on_the_guest": 50}, "lowest_empty_orbital": {"eV": 0.92, "percent_on_the_guest": 53}}, "-1": {"nearest_atoms_Å": {"S": [2.42, 2.44, 2.47, 2.53], "Ge": [2.51, 2.6]}, "guest_off_its_site_Å": 0.89, "largest_move_of_a_host_atom_Å": 0.83, "the_cell's_moment_μB": 1, "moment_on_the_guest_μB": 0.83, "highest_filled_orbital": {"eV": 0.44, "percent_on_the_guest": 56}, "lowest_empty_orbital": {"eV": 1.03, "percent_on_the_guest": 55}}, "-2": {"nearest_atoms_Å": {"S": [2.42, 2.45, 2.46, 2.48], "Ge": [2.48, 2.5]}, "guest_off_its_site_Å": 0.84, "largest_move_of_a_host_atom_Å": 0.84, "the_cell's_moment_μB": 0, "highest_filled_orbital": {"eV": 0.6, "percent_on_the_guest": 62}, "lowest_empty_orbital": {"eV": 1.4, "percent_on_the_guest": 12}}}}, "HSE06": {"moments_and_shares": "Hirshfeld's and Voronoi's, in our DFT code", "nearest_atoms_of_the_replaced_atom_Å": {"S": [2.43, 2.44, 2.44]}, "by_charge": {"+1": {"nearest_atoms_Å": {"S": [2.42, 2.42, 2.48, 2.5], "Ge": [2.86, 2.87]}, "guest_off_its_site_Å": 0.81, "largest_move_of_a_host_atom_Å": 0.77, "the_cell's_moment_μB": 3, "moment_on_the_guest_μB": 2.18, "highest_filled_orbital": {"eV": -0.21, "percent_on_the_guest": 7}, "lowest_empty_orbital": {"eV": 1.33, "percent_on_the_guest": 27}}, "0": {"nearest_atoms_Å": {"S": [2.43, 2.43, 2.46, 2.51], "Ge": [2.68, 2.7]}, "guest_off_its_site_Å": 0.86, "largest_move_of_a_host_atom_Å": 0.82, "the_cell's_moment_μB": 2, "moment_on_the_guest_μB": 1.54, "highest_filled_orbital": {"eV": 0.38, "percent_on_the_guest": 35}, "lowest_empty_orbital": {"eV": 1.47, "percent_on_the_guest": 27}}, "-1": {"nearest_atoms_Å": {"S": [2.42, 2.43, 2.45, 2.52], "Ge": [2.51, 2.6]}, "guest_off_its_site_Å": 0.9, "largest_move_of_a_host_atom_Å": 0.84, "the_cell's_moment_μB": 1, "moment_on_the_guest_μB": 0.83, "highest_filled_orbital": {"eV": 0.5, "percent_on_the_guest": 38}, "lowest_empty_orbital": {"eV": 1.58, "percent_on_the_guest": 27}}, "-2": {"nearest_atoms_Å": {"S": [2.42, 2.43, 2.44, 2.47], "Ge": [2.48, 2.49]}, "guest_off_its_site_Å": 0.85, "largest_move_of_a_host_atom_Å": 0.85, "the_cell's_moment_μB": 0, "highest_filled_orbital": {"eV": 0.65, "percent_on_the_guest": 41}, "lowest_empty_orbital": {"eV": 1.82, "percent_on_the_guest": 4}}}}, "DD-RSH-CAM": {"moments_and_shares": "Hirshfeld's and Voronoi's, in our DFT code", "nearest_atoms_of_the_replaced_atom_Å": {"S": [2.44, 2.44, 2.45]}, "by_charge": {"+1": {"nearest_atoms_Å": {"S": [2.42, 2.42, 2.48, 2.5], "Ge": [2.87, 2.88]}, "guest_off_its_site_Å": 0.8, "largest_move_of_a_host_atom_Å": 0.76, "the_cell's_moment_μB": 3, "moment_on_the_guest_μB": 2.22, "highest_filled_orbital": {"eV": -0.22, "percent_on_the_guest": 4}, "lowest_empty_orbital": {"eV": 1.33, "percent_on_the_guest": 25}}, "0": {"nearest_atoms_Å": {"S": [2.42, 2.43, 2.47, 2.51], "Ge": [2.71, 2.72]}, "guest_off_its_site_Å": 0.85, "largest_move_of_a_host_atom_Å": 0.8, "the_cell's_moment_μB": 2, "moment_on_the_guest_μB": 1.6, "highest_filled_orbital": {"eV": 0.4, "percent_on_the_guest": 34}, "lowest_empty_orbital": {"eV": 1.47, "percent_on_the_guest": 25}}, "-1": {"nearest_atoms_Å": {"S": [2.42, 2.43, 2.45, 2.52], "Ge": [2.54, 2.62]}, "guest_off_its_site_Å": 0.89, "largest_move_of_a_host_atom_Å": 0.84, "the_cell's_moment_μB": 1, "moment_on_the_guest_μB": 0.89, "highest_filled_orbital": {"eV": 0.52, "percent_on_the_guest": 37}, "lowest_empty_orbital": {"eV": 1.58, "percent_on_the_guest": 26}}, "-2": {"nearest_atoms_Å": {"S": [2.42, 2.43, 2.44, 2.46], "Ge": [2.5, 2.52]}, "guest_off_its_site_Å": 0.84, "largest_move_of_a_host_atom_Å": 0.85, "the_cell's_moment_μB": 0, "highest_filled_orbital": {"eV": 0.6, "percent_on_the_guest": 40}, "lowest_empty_orbital": {"eV": 1.78, "percent_on_the_guest": 4}}}}}, "structure": {"host": {"relaxed_in": "r²SCAN+rVV10", "relaxed_by": "our DFT code", "cell": {"a": 5.773, "b": 5.773, "c": 11.269, "alpha": 101.96, "beta": 101.63, "gamma": 101.46}, "sites": [["Ge", "2i", 0.1141, 0.2519, 0.1172], ["Ge", "2i", 0.2436, 0.6238, 0.6297], ["Ge", "2i", 0.2426, 0.8629, 0.371], ["Ge", "2i", 0.3783, 0.2491, 0.8775], ["Se", "2i", 0.299, 0.2985, 0.3499], ["S", "2i", 0.1939, 0.2135, 0.657], ["S", "2i", 0.2077, 0.6946, 0.1495], ["S", "2i", 0.2966, 0.8087, 0.8512]], "starting_structure": "an ordered model of a disordered alloy, made by putting other elements into a structure from the Materials Project or the Crystallography Open Database and relaxing it with the learned potential PET-OMat"}, "defect_in_r²SCAN+rVV10": {"supercell_vectors_Å": [[2.353, -11.303, 0.0], [-11.546, -0.059, -0.001], [-3.515, 2.827, -10.665]], "the_16_nearest_atoms_from_the_guest_by_charge_Å": {"+1": [["S", 2.18, 0.63, -0.84], ["S", -0.12, -2.27, -0.84], ["S", 1.11, -0.94, 2.02], ["S", -0.73, 0.57, -2.31], ["Ge", -2.29, -0.3, 1.69], ["Ge", -0.19, 2.27, 1.74], ["Ge", -2.54, -2.66, -0.64], ["Ge", 2.08, 3.09, -0.64], ["S", -2.51, 2.02, 2.17], ["S", -1.43, 3.54, -0.96], ["Ge", 3.53, -0.45, 1.72], ["S", -3.77, 0.68, -0.99], ["Ge", 1.18, -3.43, 1.76], ["Ge", 2.5, 0.29, -3.28], ["Ge", 0.23, -2.55, -3.29], ["Ge", 3.29, -2.64, -0.66]], "0": [["S", 2.17, 0.64, -0.87], ["S", -0.13, -2.26, -0.88], ["S", 1.13, -0.95, 1.97], ["S", -0.74, 0.6, -2.33], ["Ge", -0.22, 2.14, 1.6], ["Ge", -2.18, -0.24, 1.56], ["Ge", -2.48, -2.65, -0.62], ["Ge", 2.09, 3.02, -0.61], ["S", -2.56, 2.05, 2.1], ["S", -1.46, 3.57, -0.99], ["S", -3.79, 0.69, -1.02], ["Ge", 3.56, -0.47, 1.73], ["Ge", 1.19, -3.45, 1.76], ["Ge", 2.49, 0.32, -3.3], ["Ge", 0.21, -2.53, -3.31], ["Ge", 3.25, -2.61, -0.72]], "-1": [["S", 1.12, -0.99, 1.9], ["S", 2.17, 0.65, -0.89], ["S", -0.13, -2.28, -0.93], ["Ge", -0.25, 2.01, 1.48], ["S", -0.74, 0.6, -2.35], ["Ge", -2.13, -0.17, 1.48], ["Ge", -2.48, -2.63, -0.66], ["Ge", 2.05, 3.02, -0.64], ["S", -2.58, 2.07, 2.09], ["Ge", 3.54, -0.49, 1.7], ["S", -3.81, 0.7, -1.07], ["S", -1.51, 3.6, -1.04], ["Ge", 1.2, -3.48, 1.72], ["Ge", 2.45, 0.34, -3.32], ["Ge", 3.21, -2.59, -0.77], ["Ge", 0.15, -2.51, -3.36]], "-2": [["S", 1.19, -0.96, 1.88], ["S", -0.13, -2.29, -0.86], ["S", 2.21, 0.67, -0.85], ["S", -0.73, 0.63, -2.29], ["Ge", -2.0, -0.16, 1.46], ["Ge", -0.22, 1.98, 1.5], ["Ge", -2.48, -2.59, -0.58], ["Ge", 2.05, 3.03, -0.57], ["S", -2.54, 2.08, 2.12], ["Ge", 3.61, -0.5, 1.76], ["S", -1.51, 3.63, -0.99], ["S", -3.85, 0.75, -1.06], ["Ge", 1.24, -3.46, 1.8], ["Ge", 2.42, 0.41, -3.29], ["Ge", 3.18, -2.53, -0.74], ["Ge", 0.12, -2.48, -3.31]]}}}, "notes": {"on all the methods": ["Charges from +4 to −2 were calculated, in a supercell of 64 atoms whose images lie 11.5 Å apart. There, at one mean-value k-point, away from Γ, VASP relaxed 171 defect structures with PBEsol, and then, with r²SCAN+rVV10, the best at each charge that the defect held. A relaxation stops, often at its first step in the second functional, once it is predicted to gain under 4 meV more in the first or 8 meV in the second (16 after its first step), and that gain is counted. One that runs out of steps may have up to 50 meV left. The size correction (after Kumagai and Oba) uses a static permittivity of 17 to 21 by axis. Of the structures in PBEsol, 60 began from random distortions on the reported site, at charges of +2, +1, 0, −1 and −2. Where PBEsol left other forms near the best there, the lowest few were relaxed in r²SCAN+rVV10 too. Last, seven in PBEsol began from the best structure of a nearby charge. That stage found no clearly lower state that is counted. Each of three sites of Ge had its own search through the charges. The numbers here are for the site Ge4, on which the defect costs least in r²SCAN+rVV10, to within 0.05 eV, at a charge of 0. Of the four sites that Ge has, only three were calculated.", "The levels on the other sites are only for information, and are from r²SCAN+rVV10's energies in the first supercell, counted from HSE06's valence-band top. On Ge3 it costs 0.60 eV more in mid-gap, and has (+3/+2) at 0.07 eV; (+2/+1) at 0.15 eV; (+1/0) at 0.61 eV; (0/−1) at 0.98 eV; (−1/−2) at 1.22 eV. On Ge1 it costs 0.03 eV more in mid-gap, and has (+1/0) at 0.69 eV; (0/−1) at 0.93 eV; (−1/−2) at 1.26 eV.", "Only the nearest neighbours are listed, so longer bonds may be left out.", "An element's sites are numbered in the order in which the structure lists them.", "Every value leaves out spin–orbit coupling, which in r²SCAN+rVV10 hardly changes the host's gap. It is strong in the 5d shell of W, so any level or spin that involves that shell is less sure.", "The host was relaxed with its symmetry kept. On a coarser k-mesh that both codes took, VASP's gap with the supercell's PAW files differs from our DFT code's in HSE06 by +0.005 eV (+0.3%), and in DD-RSH-CAM by +0.045 eV (+2.9%). The conduction-band bottom is set by our DFT code's gap, so depths below it from VASP's cells would change by as much against VASP's own.", "DD-RSH-CAM's share of exact exchange comes from the electronic permittivity in r²SCAN, and wasn't made self-consistent. Fitted to the screening in the random-phase approximation on r²SCAN's bands, its inverse range is 1.26 Å⁻¹.", "The search can still miss a lower structure. In 91 settled defects of a random sample, twelve further random starting structures at each charge that they held lowered the least energy at some Fermi level by over 0.1 eV in 11, in r²SCAN's first supercell. The median of those falls was 0.4 eV (17% of the gap), and the largest 1.9 eV. Counting unstable charges too, 27 of 424 states fell by over 0.1 eV. This record's values include no such further random structures.", "To scale any error here, 0.1 eV is 6.2% of this crystal's gap in HSE06. The tests and other runs of ours that the methods' notes cite mostly used earlier builds of the programs."], "on r²SCAN+rVV10": ["Aligned by the mean electrostatic potential, HSE06's valence-band top lies 0.19 eV below r²SCAN+rVV10's, and its conduction-band bottom 0.19 eV above r²SCAN+rVV10's, whose gap is 1.24 eV with the supercell's settings. Unless it is said below, a deep level stays put while those edges move, so its depth changes by that edge's shift.", "With r²SCAN+rVV10, VASP also relaxed the states that are stable or nearly so in a larger supercell, of 144 atoms whose images lie 15.3 Å apart, and corrected them likewise. That changed their energies by +0.01 eV at +1, −0.02 eV at 0, −0.05 eV at −1 and −0.09 eV at −2. In that cell they and the perfect crystal were last relaxed with four k-points in place of one, which by itself changed their energies by up to 0.06 eV. One more state was run in that cell, but at a charge of +2, a carrier that was held in the first cell didn't stay localised there by our test, which can be too strict, so its energy is less sure. The results include those changes, while the structures and the relaxation that follows a capture are the first cell's. Any other charge takes the change of the nearest one that was repeated. Counting from the valence-band top, the first cell alone gave (+1/0) at 0.69 eV; (0/−1) at 0.96 eV; (−1/−2) at 1.23 eV.", "At a charge of +1, with three unpaired electrons and 84% of the atoms' spin on one W, it has 4 S at 2.42 to 2.49 Å and 2 Ge at 2.86 Å, where Ge had 3 S at 2.44 Å, and lies 0.8 Å off the site, and one S atom has moved 0.8 Å towards the defect's site. At a charge of 0, with two unpaired electrons and 82% of the atoms' spin on one W, it has 4 S at 2.43 to 2.51 Å and 2 Ge at 2.69 Å, where Ge had 3 S at 2.44 Å, and lies 0.8 Å off the site, and one S atom has moved 0.8 Å towards the defect's site. At a charge of −1, with one unpaired electron and 79% of the atoms' spin on one W, it has 4 S at 2.42 to 2.53 Å and 2 Ge at 2.51 to 2.60 Å, where Ge had 3 S at 2.44 Å, and lies 0.9 Å off the site, and one S atom has moved 0.8 Å towards the defect's site. At a charge of −2, it has 4 S at 2.42 to 2.48 Å and 2 Ge at 2.49 Å, where Ge had 3 S at 2.44 Å, and lies 0.8 Å off the site, and one S atom has moved 0.8 Å towards the defect's site.", "At a charge of +4 it or the atoms near it can rearrange, but the best such structure that was found misses being stable by 0.78 eV where it comes nearest: it has 5 S at 2.19 to 2.53 Å, where Ge had 3 S at 2.44 Å, and lies 0.9 Å off the site.", "These energies put the crystal 27 meV per atom above its competing phases of other formulas, which is within the functional's error, so it is taken as level with them, which narrows the chemical potentials' range or fixes them.", "At a charge of −1 the defect can capture a hole from the valence-band top, which frees 0.93 eV. The atoms then move, by 2.3 amu^½ Å in mass-weighted distance, and give 0.25 eV to phonons, so the emission peaks at 0.68 eV. Of that relaxation, 0.06 eV is the correction for the cell's size, mostly for the ions' polarisation beyond it. The motion and its forces are only those within the cell. By the forces that set off that motion, the phonons' mean energy is 26 meV, and so the Huang–Rhys factor is 9.8. That makes the band 0.19 eV wide at half its height in the cold, and 0.28 eV at 300 K. The two states' parabolas cross 0.46 eV up, which is the classical barrier to capture without light. Any error in HSE06's gap passes into these energies. Stiff modes rule the phonons' mean energy, so the Huang–Rhys factor is a lower bound. This isn't the light of a transition within W's own d or f shells, which wasn't calculated. In our tests of an earlier version of this method in GaN, emission peaks were 0.15 to 0.9 eV too low, or 4 to 26% of its gap.", "Where W has a partly filled d or f shell, its levels are less sure, since r²SCAN misplaces such a shell.", "The chemical potentials rest on energies at 0 K in r²SCAN+rVV10, by our DFT code, of the elements, the host and any competing phases, each relaxed within its symmetry and searched for lower magnetic states in small cells. Those phases were picked from lists of known and predicted crystals by earlier calculations and learned potentials' estimates, so one may have been missed. Unmeasured cells that seem to be only the host with a little of the guest weren't counted.", "The formation energy depends only on the difference between the two chemical potentials, and other pairs may give the same."], "on HSE06": ["Our DFT code then relaxed the perfect cell and seven of the defect's structures in HSE06, on the same lattice but without dispersion forces. The perfect cell's atoms moved by up to 0.02 Å, which gained 0.02 eV, and the defect's structures were given the same moves beforehand. The valence-band top and the gap of 1.64 eV are HSE06's by our DFT code for the crystal's own cell, whose atoms were relaxed likewise, but on a k-mesh and with its symmetry kept. That widened the gap by 0.02 eV.", "At each structure's end our DFT code searched for a lower electronic state, with the net spin free. The atoms were held in that search, so it can miss a state that is lower only once they have moved. For the states that count it found none more than 0.03 eV lower.", "With r²SCAN+rVV10, VASP also relaxed the states that are stable or nearly so in a larger supercell, of 144 atoms whose images lie 15.3 Å apart, and corrected them likewise. That changed their energies by +0.01 eV at +1, −0.02 eV at 0, −0.05 eV at −1 and −0.09 eV at −2. In that cell they and the perfect crystal were last relaxed with four k-points in place of one, which by itself changed their energies by up to 0.06 eV. One more state was run in that cell, but at a charge of +2, a carrier that was held in the first cell didn't stay localised there by our test, which can be too strict, so its energy is less sure. HSE06 wasn't run in that cell, and its energies at those charges are given the same changes. Any other charge takes the change of the nearest one that was repeated.", "As the Fermi level rises through the gap, the defect's charge goes from +1 to 0, then −1, then −2. (+1/0) lies 0.79 eV above the valence-band top and 0.85 eV below the conduction-band bottom. (0/−1) lies 1.08 eV above the valence-band top and 0.55 eV below the conduction-band bottom. (−1/−2) lies 1.32 eV above the valence-band top and 0.32 eV below the conduction-band bottom.", "Counting from the valence-band top, the study from r²SCAN+rVV10's energies, in HSE06's gap of 1.62 eV on r²SCAN's structure, has (+1/0) at 0.66 eV; (0/−1) at 0.93 eV; (−1/−2) at 1.18 eV.", "At a charge of +1, with three unpaired electrons and 72% of the atoms' spin on one W, it has 4 S at 2.42 to 2.50 Å and 2 Ge at 2.86 Å, where Ge had 3 S at 2.43 Å, and lies 0.8 Å off the site, and one S atom has moved 0.8 Å towards the defect's site. At a charge of 0, with two unpaired electrons and 74% of the atoms' spin on one W, it has 4 S at 2.43 to 2.51 Å and 2 Ge at 2.69 Å, where Ge had 3 S at 2.43 Å, and lies 0.9 Å off the site, and one S atom has moved 0.8 Å towards the defect's site. At a charge of −1, with one unpaired electron and 70% of the atoms' spin on one W, it has 4 S at 2.42 to 2.52 Å and 2 Ge at 2.51 to 2.60 Å, where Ge had 3 S at 2.43 Å, and lies 0.9 Å off the site, and one S atom has moved 0.8 Å towards the defect's site. At a charge of −2, it has 4 S at 2.42 to 2.47 Å and 2 Ge at 2.49 Å, where Ge had 3 S at 2.43 Å, and lies 0.8 Å off the site, and one S atom has moved 0.8 Å towards the defect's site.", "The defect's own relaxation in HSE06 gained 0.04 eV at +4, 0.03 eV at +3, 0.03 eV at +2, 0.03 eV at +1, 0.03 eV at 0, 0.02 eV at −1 and 0.02 eV at −2.", "At a charge of +1 the defect can capture an electron from the conduction-band bottom, which frees 0.85 eV. The atoms then move, by 2.9 amu^½ Å in mass-weighted distance, and give 0.26 eV to phonons, so the emission peaks at 0.59 eV. Of that relaxation, 0.06 eV is the correction for the cell's size, mostly for the ions' polarisation beyond it. The motion and its forces are only those within the cell. By the forces that set off that motion, the phonons' mean energy is 25 meV, and so the Huang–Rhys factor is 10. That makes the band 0.19 eV wide at half its height in the cold, and 0.28 eV at 300 K. The two states' parabolas cross 0.33 eV up, which is the classical barrier to capture without light. Any error in HSE06's gap passes into these energies. Stiff modes rule the phonons' mean energy, so the Huang–Rhys factor is a lower bound. This isn't the light of a transition within W's own d or f shells, which wasn't calculated. This hybrid's light, as it's calculated here, wasn't checked against measurement.", "Where W has a partly filled d or f shell, its levels are less sure, since its starting structures and spins come from semilocal functionals, and a hybrid too can misplace such a shell."], "on DD-RSH-CAM": ["Our DFT code then relaxed the perfect cell and seven of the defect's structures in DD-RSH-CAM, on the same lattice but without dispersion forces. The perfect cell's atoms moved by up to 0.01 Å, which gained 0.01 eV, and the defect's structures were given the same moves beforehand. The valence-band top and the gap of 1.57 eV are DD-RSH-CAM's by our DFT code for the crystal's own cell, whose atoms were relaxed likewise, but on a k-mesh and with its symmetry kept. That widened the gap by 0.01 eV. DD-RSH-CAM's share of exact exchange falls from 100% at short range to 9% at long range, which is the inverse of the crystal's electronic permittivity, and is half way between at 0.4 Å.", "At each structure's end our DFT code searched for a lower electronic state, with the net spin free. The atoms were held in that search, so it can miss a state that is lower only once they have moved. For the states that count it found none more than 0.03 eV lower.", "With r²SCAN+rVV10, VASP also relaxed the states that are stable or nearly so in a larger supercell, of 144 atoms whose images lie 15.3 Å apart, and corrected them likewise. That changed their energies by +0.01 eV at +1, −0.02 eV at 0, −0.05 eV at −1 and −0.09 eV at −2. In that cell they and the perfect crystal were last relaxed with four k-points in place of one, which by itself changed their energies by up to 0.06 eV. One more state was run in that cell, but at a charge of +2, a carrier that was held in the first cell didn't stay localised there by our test, which can be too strict, so its energy is less sure. DD-RSH-CAM wasn't run in that cell, and its energies at those charges are given the same changes. Any other charge takes the change of the nearest one that was repeated.", "As the Fermi level rises through the gap, the defect's charge goes from +1 to 0, then −1, then −2. (+1/0) lies 0.80 eV above the valence-band top and 0.77 eV below the conduction-band bottom. (0/−1) lies 1.09 eV above the valence-band top and 0.48 eV below the conduction-band bottom. (−1/−2) lies 1.31 eV above the valence-band top and 0.26 eV below the conduction-band bottom.", "Counting from the valence-band top, the study from r²SCAN+rVV10's energies, in HSE06's gap of 1.6 eV, has (+1/0) at 0.66 eV; (0/−1) at 0.93 eV; (−1/−2) at 1.18 eV. That puts (+1/0) 0.96 eV, (0/−1) 0.69 eV and (−1/−2) 0.44 eV below HSE06's conduction-band bottom.", "At a charge of +1, with three unpaired electrons and 73% of the atoms' spin on one W, it has 4 S at 2.42 to 2.50 Å and 2 Ge at 2.88 Å, where Ge had 3 S at 2.44 Å, and lies 0.8 Å off the site, and one S atom has moved 0.8 Å towards the defect's site. At a charge of 0, with two unpaired electrons and 75% of the atoms' spin on one W, it has 4 S at 2.42 to 2.51 Å and 2 Ge at 2.72 Å, where Ge had 3 S at 2.44 Å, and lies 0.9 Å off the site, and one S atom has moved 0.8 Å towards the defect's site. At a charge of −1, with one unpaired electron and 70% of the atoms' spin on one W, it has 4 S at 2.42 to 2.52 Å and 2 Ge at 2.54 to 2.62 Å, where Ge had 3 S at 2.44 Å, and lies 0.9 Å off the site, and one S atom has moved 0.8 Å towards the defect's site. At a charge of −2, it has 4 S at 2.42 to 2.46 Å and 2 Ge at 2.51 Å, where Ge had 3 S at 2.44 Å, and lies 0.8 Å off the site, and one S atom has moved 0.8 Å towards the defect's site.", "The defect's own relaxation in DD-RSH-CAM gained 0.03 eV at +4, 0.03 eV at +3, 0.03 eV at +2, 0.03 eV at +1, 0.03 eV at 0, 0.02 eV at −1 and 0.03 eV at −2.", "At a charge of 0 the defect can capture a hole from the valence-band top, which frees 0.80 eV. The atoms then move, by 2.8 amu^½ Å in mass-weighted distance, and give 0.31 eV to phonons, so the emission peaks at 0.49 eV. Of that relaxation, 0.06 eV is the correction for the cell's size, mostly for the ions' polarisation beyond it. The motion and its forces are only those within the cell. By the forces that set off that motion, the phonons' mean energy is 25 meV, and so the Huang–Rhys factor is 12. That makes the band 0.21 eV wide at half its height in the cold, and 0.31 eV at 300 K. The two states' parabolas cross 0.19 eV up, which is the classical barrier to capture without light. Any error in DD-RSH-CAM's gap passes into these energies. Stiff modes rule the phonons' mean energy, so the Huang–Rhys factor is a lower bound. This isn't the light of a transition within W's own d or f shells, which wasn't calculated. This hybrid's light, as it's calculated here, wasn't checked against measurement.", "Where W has a partly filled d or f shell, its levels are less sure, since its starting structures and spins come from semilocal functionals, and a hybrid too can misplace such a shell. That near the conduction-band bottom, and at so high a charge, (−1/−2) may not lie in the gap at all, given the error of the correction for the cell's size.", "The charge −1 is stable by only 0.11 eV, which is within this method's error, so it may not be stable at all."]}, "run_times": ["HSE06 single point, with a search for lower states, in our DFT code, 2 runs (64 atoms): 227 to 459 s each on 8 vCPUs (AMD EPYC).", "HSE06 relaxation, with a search for lower states, in our DFT code, 8 runs (64 atoms): 321 to 1,047 s each on 8 vCPUs (AMD EPYC, Intel Xeon).", "HSE06 band edges of the host in our DFT code, 2 runs (16 atoms): 45 to 98 s each on 16 vCPUs (Intel Xeon).", "HSE06 relaxation of the host's own cell in our DFT code (16 atoms): 64 s on 8 vCPUs (Intel Xeon).", "DD-RSH-CAM single point, with a search for lower states, in our DFT code, 2 runs (64 atoms): 320 to 594 s each on 8 vCPUs (AMD EPYC, Intel Xeon).", "DD-RSH-CAM relaxation, with a search for lower states, in our DFT code, 8 runs (64 atoms): 421 to 1,830 s each on 8 vCPUs (AMD EPYC, Intel Xeon).", "DD-RSH-CAM band edges of the host in our DFT code, 2 runs (16 atoms): 66 to 135 s each on 16 vCPUs (Intel Xeon).", "DD-RSH-CAM relaxation of the host's own cell in our DFT code (16 atoms): 215 s on 8 vCPUs (Intel Xeon).", "HSE06 single point of a reference in our DFT code, 2 runs (1 to 2 atoms): 14 to 20 s each on 8 vCPUs (AMD EPYC).", "r²SCAN+rVV10 single point, with a search for lower states, in our DFT code, 5 runs (64 atoms): 67 to 210 s each on 8 vCPUs (AMD EPYC, Intel Xeon).", "r²SCAN+rVV10 single point of a reference in our DFT code, 2 runs (1 to 2 atoms): 3 s each on 8 vCPUs (AMD EPYC).", "G₀W₀ of the host in our DFT code (16 atoms): 107 s on 16 vCPUs (Intel Xeon).", "G₀W₀ of a doped supercell in our DFT code (64 atoms): 281 s on 16 vCPUs (Intel Xeon)."]}